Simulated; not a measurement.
{"material": "amorphous SiO₂/largely crystalline HfO₂ with an oxide layer of 75% Nb and 25% Te", "family": "dipole layers between amorphous silica and largely crystalline hafnia", "design": {"dopant": "Te", "codopant": "Nb", "share": 75}, "added_cations_1e14_per_cm2": {"Nb": 5.44, "Te": 1.81}, "method": "Learned potentials made this structure. NEP89 quenched the two films, and PET-MAD relaxed them, and then, with every mass set to 25 u, melted the middle of the stack at 5000 K, held it at 3200 K for 4.5 ps, cooled it to 1400 K in 9 ps and then to 100 K, and relaxed it. r²SCAN at 500 eV (PAW, Γ point, dipole correction) then relaxed it for up to 12 steps, towards 0.12 eV/Å. Atoms tagged 0 stayed where the potentials put them, and those tagged 2 moved as one body. The undoped stacks' and crystalline oxides' values were calculated beforehand in the DFT code, with the same PAW files. A threshold shift is the vacuum step of a blank, which is the same stack with a layer of HfO₂, less this stack's.", "check_against_measurements": "This method missed its check: for six elements, differences between mean shifts were 0.32 V off, where 0.25 was allowed and predicting no change gives 0.44. That supports a large change's direction, and not its size. The other quantities are unchecked. No measured shift was compared for Nb. No measured shift was compared for Te.", "limits": "There is no silicon channel, gate metal or fixed charge, and the layer was put at the interface by hand. The potentials have no explicit long-range electrostatics. PET-MAD's energies favour large dipoles more than r²SCAN's do, so it probably exaggerates differences between layers. The slab's free faces can set its gap. The melt's height is fixed by an assumed volume for each oxide, which the added thickness mostly repeats.", "note": "This is one small glass. Its step scatters from glass to glass by 0.6 to 1.2 V, depending on the layer, so only the mean of many is a prediction. A state's shares are as the DFT code divides it among the atoms, and another division would give other shares.", "zero_of_the_shifts": "The blank only adds HfO₂ to HfO₂, which should shift nothing, yet its vacuum step lies 0.26 ± 0.05 V from that of the stack with no layer, for an unknown cause. So the zero of these shifts is unsure by about that much, and those from the blank were mostly more negative than the measured ones.", "threshold_shift_of_all_cells_V": {"mean": -0.487, "standard_error": 0.064, "cells": 126, "mean_from_the_stack_with_no_layer": -0.21}, "r2SCAN": {"vacuum_step_hafnia_less_silica_eV": -1.146, "slab_gap_eV": 3.317, "highest_filled_state_shares": {"O": 0.93, "Si": 0.07, "Hf": 0.0, "Nb": 0.0, "Te": 0.0}, "lowest_empty_state_shares": {"O": 0.32, "Si": 0.0, "Hf": 0.04, "Nb": 0.61, "Te": 0.02}, "threshold_shift_V": -0.494, "largest_force_left_eV_per_angstrom": 0.07, "dopants": {"Nb": {"effective_coordination_number": 4.88, "oxygen_bond_angstrom": 1.936, "share_of_its_oxygens_on_Si": 0.22, "share_of_its_oxygens_on_Hf": 0.52}, "Te": {"effective_coordination_number": 3.27, "oxygen_bond_angstrom": 1.928, "share_of_its_oxygens_on_Si": 0.0, "share_of_its_oxygens_on_Hf": 0.43}}, "Si_O_Si_bridges": 44, "oxygens_on_one_Si": 7, "O_O_bonds": 0}, "HSE06_on_that_structure": {"vacuum_step_hafnia_less_silica_eV": -1.217, "slab_gap_eV": 4.406}, "structure_from_the_learned_potentials": {"cell_angstrom": [10.5, 10.5, 30.0], "elements": "O O Si O Si O Si O O O O Si O Si O O Si O O O O O O Si O O O O Si O O O Si Si Si O O Si O O Si O Si O O Si Si O O Si O Si Si O Si Si O O O O O O O O O O O Si O O Si Si O O Hf Hf O O O Hf Hf O O O O Hf Hf O Hf O Hf Hf O O O O O O O Hf Hf O O O O O O O O O Hf Hf O O O Hf Hf O O Hf O Hf O O O O Hf O Hf Hf O Hf Hf O O O O O Hf O Hf O O O O O O Nb O O O Nb O Te O O O O O O O O Nb O O Nb Nb O Nb Te O", "tags": "000011001110110101010000001100001000010110110011101011110100011001001010111221221112122122212111212211112111122112121222212221112221122212121221111111111111111111111111111", "positions_angstrom": [[2.664, 7.051, 7.534], [5.564, 3.476, 8.006], [6.219, 0.589, 7.036], [2.446, 10.055, 8.946], [4.83, 3.864, 12.026], [5.913, 0.923, 10.411], [6.163, 3.412, 6.505], [1.375, 8.033, 5.501], [2.443, 5.264, 15.217], [6.882, 6.492, 10.154], [10.43, 7.861, 11.913], [8.824, 4.387, 7.323], [5.249, 5.46, 11.98], [5.724, 1.215, 12.037], [7.292, 1.156, 8.148], [9.419, 7.098, 9.644], [5.41, 6.345, 6.012], [4.293, 6.974, 9.954], [6.736, 7.254, 5.702], [0.083, 9.791, 10.094], [0.376, 8.959, 7.753], [8.032, 5.595, 8.003], [9.531, 3.603, 8.563], [0.558, 3.048, 8.585], [3.46, 4.846, 8.584], [6.916, 9.828, 6.301], [4.291, 0.917, 12.749], [8.644, 1.315, 10.542], [0.179, 8.973, 6.154], [4.008, 6.889, 5.318], [3.392, 2.081, 8.606], [5.607, 4.732, 5.688], [0.572, 3.848, 11.382], [7.649, 8.38, 6.493], [3.836, 6.4, 8.461], [9.908, 4.815, 6.183], [5.872, 1.86, 6.039], [9.888, 9.358, 11.474], [5.21, 6.528, 7.61], [1.423, 7.581, 9.826], [10.482, 1.465, 13.048], [7.77, 8.082, 8.104], [5.543, 6.758, 11.018], [7.847, 8.791, 13.894], [9.162, 8.438, 5.856], [3.307, 0.58, 7.983], [7.987, 6.808, 9.038], [10.407, 10.437, 12.526], [9.318, 1.308, 14.202], [0.934, 4.253, 6.077], [1.699, 4.333, 12.43], [4.21, 3.451, 8.869], [7.377, 1.124, 9.742], [8.268, 9.145, 11.323], [1.159, 9.074, 9.142], [7.117, 9.078, 12.464], [0.987, 2.714, 5.456], [4.378, 3.492, 10.5], [1.383, 4.032, 7.606], [1.86, 5.415, 5.444], [4.829, 0.07, 7.732], [1.148, 3.088, 10.07], [3.363, 1.087, 18.487], [2.594, 0.757, 6.528], [7.766, 3.491, 6.524], [10.114, 2.777, 12.126], [0.278, 0.039, 5.648], [2.464, 6.873, 5.914], [5.922, 8.062, 11.971], [0.528, 1.597, 7.837], [0.156, 6.886, 10.63], [1.073, 1.298, 6.307], [3.652, 8.632, 19.472], [10.099, 6.974, 21.118], [7.057, 0.415, 17.999], [2.468, 8.732, 24.262], [0.997, 8.735, 22.868], [7.756, 3.641, 20.574], [8.968, 8.743, 22.661], [2.47, 1.73, 24.261], [5.783, 8.715, 20.132], [7.509, 5.458, 18.795], [7.61, 9.769, 19.613], [1.322, 10.483, 24.682], [7.544, 9.404, 16.625], [2.469, 5.228, 24.259], [10.386, 3.481, 23.146], [2.761, 3.322, 20.407], [7.722, 5.234, 24.246], [3.767, 6.981, 24.632], [5.132, 6.982, 23.156], [9.388, 1.877, 20.425], [3.766, 10.481, 24.637], [1.694, 3.989, 17.698], [8.25, 1.8, 18.849], [10.089, 9.236, 15.768], [8.969, 1.732, 22.664], [5.148, 3.394, 21.009], [1.0, 5.231, 22.863], [5.13, 10.482, 23.158], [1.089, 4.187, 19.678], [0.008, 1.65, 16.536], [5.152, 10.391, 21.044], [2.271, 5.853, 19.822], [3.714, 8.736, 22.676], [9.316, 4.151, 16.956], [9.931, 5.304, 19.174], [2.416, 0.257, 20.884], [9.945, 0.008, 21.007], [6.244, 8.734, 22.862], [5.133, 3.481, 23.155], [8.573, 5.589, 20.644], [10.262, 3.606, 21.112], [6.246, 1.73, 22.869], [7.567, 7.4, 20.57], [10.387, 6.983, 23.144], [2.262, 8.91, 20.792], [9.019, 6.986, 24.614], [6.576, 10.48, 24.68], [7.721, 8.734, 24.247], [8.972, 5.234, 22.661], [3.569, 9.673, 17.57], [1.322, 3.482, 24.682], [9.017, 10.485, 24.624], [3.718, 1.729, 22.675], [0.726, 8.732, 19.474], [9.222, 8.67, 20.325], [5.508, 2.25, 15.154], [7.724, 1.731, 24.252], [10.384, 10.485, 23.149], [3.766, 3.478, 24.631], [0.573, 8.512, 17.408], [3.925, 1.593, 20.43], [6.246, 5.234, 22.861], [6.577, 3.486, 24.677], [1.324, 6.98, 24.677], [4.959, 6.941, 21.014], [9.017, 3.484, 24.617], [1.676, 1.837, 17.548], [3.718, 5.228, 22.675], [3.977, 5.165, 20.539], [1.0, 1.734, 22.867], [6.578, 6.984, 24.675], [5.004, 4.739, 18.878], [7.784, 3.684, 14.66], [6.667, 3.442, 17.226], [4.058, 10.425, 15.726], [4.042, 1.439, 14.618], [7.502, 5.933, 16.192], [0.553, 6.421, 16.959], [6.075, 2.794, 12.239], [6.417, 3.508, 19.195], [0.16, 3.686, 14.742], [6.368, 4.387, 15.616], [5.508, 9.553, 18.24], [6.658, 0.113, 12.76], [3.886, 3.537, 13.335], [0.048, 5.308, 10.916], [9.212, 7.782, 18.186], [1.59, 10.274, 17.382], [1.51, 1.765, 13.554], [0.535, 2.161, 19.2], [9.218, 2.719, 15.774], [5.702, 1.75, 19.08], [7.922, 1.228, 16.212], [8.528, 10.007, 15.23], [1.917, 3.681, 14.18], [2.538, 7.972, 16.955], [8.845, 5.934, 17.576], [2.379, 5.792, 17.04], [2.734, 2.46, 15.689]]}, "structure_after_r2SCAN": {"cell_angstrom": [10.5, 10.5, 30.0], "elements": "O O Si O Si O Si O O O O Si O Si O O Si O O O O O O Si O O O O Si O O O Si Si Si O O Si O O Si O Si O O Si Si O O Si O Si Si O Si Si O O O O O O O O O O O Si O O Si Si O O Hf Hf O O O Hf Hf O O O O Hf Hf O Hf O Hf Hf O O O O O O O Hf Hf O O O O O O O O O Hf Hf O O O Hf Hf O O Hf O Hf O O O O Hf O Hf Hf O Hf Hf O O O O O Hf O Hf O O O O O O Nb O O O Nb O Te O O O O O O O O Nb O O Nb Nb O Nb Te O", "tags": "000011001110110101010000001100001000010110110011101011110100011001001010111221221112122122212111212211112111122112121222212221112221122212121221111111111111111111111111111", "positions_angstrom": [[2.664, 7.051, 7.534], [5.564, 3.476, 8.006], [6.219, 0.589, 7.036], [2.446, 10.055, 8.946], [4.898, 3.941, 12.004], [5.981, 0.984, 10.432], [6.163, 3.412, 6.505], [1.375, 8.033, 5.501], [2.488, 5.512, 15.12], [6.888, 6.53, 10.148], [10.475, 7.928, 11.931], [8.824, 4.387, 7.323], [5.281, 5.54, 11.971], [5.819, 1.32, 12.052], [7.292, 1.156, 8.148], [9.415, 7.111, 9.676], [5.41, 6.345, 6.012], [4.306, 7.011, 9.946], [6.736, 7.254, 5.702], [0.12, 9.842, 10.118], [0.376, 8.959, 7.753], [8.032, 5.595, 8.003], [9.531, 3.603, 8.563], [0.558, 3.048, 8.585], [3.46, 4.846, 8.584], [6.916, 9.828, 6.301], [4.395, 1.05, 12.773], [8.716, 1.421, 10.484], [0.179, 8.973, 6.154], [4.008, 6.889, 5.318], [3.392, 2.081, 8.606], [5.607, 4.732, 5.688], [0.652, 3.905, 11.366], [7.649, 8.38, 6.493], [3.836, 6.4, 8.461], [9.908, 4.815, 6.183], [5.872, 1.86, 6.039], [9.949, 9.438, 11.516], [5.21, 6.528, 7.61], [1.422, 7.61, 9.823], [10.599, 1.568, 13.079], [7.77, 8.082, 8.104], [5.566, 6.841, 11.014], [7.906, 8.918, 13.955], [9.162, 8.438, 5.856], [3.307, 0.58, 7.983], [8.0, 6.813, 9.037], [10.464, 10.53, 12.569], [9.445, 1.496, 14.245], [0.934, 4.253, 6.077], [1.834, 4.386, 12.355], [4.21, 3.451, 8.869], [7.427, 1.184, 9.734], [8.333, 9.228, 11.369], [1.153, 9.097, 9.143], [7.184, 9.163, 12.511], [0.987, 2.714, 5.456], [4.415, 3.519, 10.498], [1.383, 4.032, 7.606], [1.86, 5.415, 5.444], [4.829, 0.07, 7.732], [1.187, 3.128, 10.049], [3.502, 1.418, 18.508], [2.594, 0.757, 6.528], [7.766, 3.491, 6.524], [10.207, 2.842, 12.124], [0.278, 0.039, 5.648], [2.464, 6.873, 5.914], [5.992, 8.141, 11.977], [0.528, 1.597, 7.837], [0.166, 6.936, 10.653], [1.073, 1.298, 6.307], [3.836, 8.998, 19.516], [10.332, 7.358, 21.109], [7.215, 0.795, 18.018], [2.69, 9.124, 24.264], [1.219, 9.127, 22.871], [7.974, 4.018, 20.612], [9.19, 9.135, 22.663], [2.692, 2.122, 24.264], [5.973, 9.098, 20.144], [7.734, 5.778, 18.806], [7.804, 10.129, 19.604], [1.544, 10.875, 24.685], [7.678, 9.701, 16.676], [2.691, 5.62, 24.262], [10.607, 3.873, 23.148], [2.988, 3.706, 20.414], [7.944, 5.625, 24.248], [3.989, 7.373, 24.634], [5.354, 7.374, 23.158], [9.593, 2.269, 20.433], [3.987, 10.873, 24.639], [1.892, 4.323, 17.676], [8.412, 2.184, 18.883], [10.2, 9.521, 15.775], [9.19, 2.124, 22.666], [5.383, 3.787, 21.006], [1.222, 5.623, 22.865], [5.351, 10.874, 23.161], [1.314, 4.554, 19.664], [0.103, 1.98, 16.608], [5.368, 10.788, 21.047], [2.49, 6.216, 19.778], [3.936, 9.128, 22.678], [9.499, 4.498, 16.884], [10.149, 5.649, 19.149], [2.613, 0.628, 20.923], [10.139, 0.394, 21.007], [6.466, 9.125, 22.865], [5.355, 3.873, 23.158], [8.814, 5.962, 20.644], [10.487, 4.004, 21.111], [6.468, 2.122, 22.872], [7.789, 7.756, 20.579], [10.609, 7.374, 23.147], [2.428, 9.287, 20.812], [9.241, 7.377, 24.616], [6.798, 10.872, 24.683], [7.943, 9.126, 24.25], [9.194, 5.626, 22.663], [3.729, 9.994, 17.599], [1.544, 3.874, 24.685], [9.239, 10.877, 24.626], [3.94, 2.121, 22.678], [0.913, 9.13, 19.462], [9.422, 9.051, 20.323], [5.625, 2.461, 15.161], [7.945, 2.123, 24.254], [10.606, 10.877, 23.151], [3.988, 3.87, 24.634], [0.749, 8.841, 17.4], [4.113, 1.96, 20.422], [6.468, 5.625, 22.864], [6.799, 3.878, 24.679], [1.546, 7.372, 24.679], [5.166, 7.321, 21.021], [9.238, 3.876, 24.619], [1.822, 2.151, 17.541], [3.94, 5.62, 22.678], [4.191, 5.556, 20.524], [1.222, 2.125, 22.869], [6.8, 7.376, 24.678], [5.251, 5.147, 18.888], [7.877, 3.981, 14.692], [6.854, 3.75, 17.244], [4.214, 10.655, 15.743], [4.172, 1.655, 14.626], [7.634, 6.248, 16.212], [0.723, 6.744, 16.901], [6.172, 2.905, 12.211], [6.626, 3.878, 19.248], [0.244, 3.885, 14.649], [6.514, 4.73, 15.679], [5.674, 9.944, 18.264], [6.754, 0.218, 12.776], [3.981, 3.641, 13.339], [0.096, 5.362, 10.95], [9.411, 8.096, 18.19], [1.759, 10.604, 17.333], [1.616, 1.892, 13.583], [0.724, 2.531, 19.205], [9.334, 2.998, 15.759], [5.862, 2.128, 19.084], [8.049, 1.504, 16.207], [8.611, 10.232, 15.232], [2.018, 3.856, 14.151], [2.707, 8.288, 16.993], [9.05, 6.25, 17.556], [2.53, 6.086, 16.931], [2.833, 2.709, 15.666]]}, "run_times": ["melt and quench of 2 cells with the learned potential PET-MAD, 64 runs (171 atoms): 3,088 to 7,959 s each on 4 vCPUs (AMD EPYC, Intel Xeon).", "r²SCAN relaxation, 128 runs (171 atoms): 127 to 1,144 s each on 16 vCPUs (AMD EPYC, Intel Xeon).", "HSE06 single point, 4 runs (171 atoms): 452 to 833 s each on 16 vCPUs (AMD EPYC, Intel Xeon)."]}